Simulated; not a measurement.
{"formula": "Sr2Pt3Si", "space_group": "Pmm2", "property": "relaxed structure and formation energy", "method": {"name": "r²SCAN", "program": "our DFT code", "known_error": "On alloys and other crystals with few anions or none in our tests, it missed measured formation enthalpies by 0.05 eV per atom and volumes by 1.5% on average. Its competing phases and elements may have used any of our builds. Put on one zero, their energies agreed within 0.13 meV per atom in nine of ten, but about one magnetic run in fifty ended in another state."}, "notes": ["A learned potential took the relaxation's first steps, and DFT finished it. No distortion of lower symmetry was looked for, except any that an order of spins or orbitals brings, so the crystal may be unstable against one.", "The values with spin–orbit coupling rest on a further run, with no atom moved. All the others leave it out. In our tests on six compounds, our DFT code and VASP differed by 0.01 eV per atom on average in the coupling's effect on the formation energy.", "The hull is built from a list of measured and predicted phases of these elements, in the same method. Most of those were relaxed by a learned potential and then loosely by DFT, which in a few left the potential's cell as it was.", "In our tests the cohesive energies of 22 transition metals missed by 0.4 eV per atom on average, and a compound carries its elements' errors in proportion.", "The states at the Fermi level are averaged over about 0.1 eV.", "A label such as Sr1 counts that element's sites, in the structure's order.", "The formation energy is relative to fcc Sr (ferromagnetic in r²SCAN, unlike the real metal; the moments lower that metal by about 8 meV per Sr atom), fcc Pt and diamond Si.", "Our list of phases has no other structure of this formula, so none was compared."], "structure": {"cell": {"a": 4.071, "b": 4.446, "c": 7.755}, "sites": [["Sr", "1a", 0, 0, 0], ["Sr", "1c", 0.5, 0, 0.4735], ["Pt", "1b", 0, 0.5, 0.3333], ["Pt", "1b", 0, 0.5, 0.6679], ["Pt", "1d", 0.5, 0.5, 0.1128], ["Si", "1d", 0.5, 0.5, 0.8186]], "relaxed_in": "r²SCAN", "before_relaxation": {"source": "a calculated one from the Alexandria database", "space_group": "Pmm2", "cell": {"a": 4.117, "b": 4.456, "c": 7.794}, "sites": [["Sr", "1a", 0, 0, 0], ["Sr", "1c", 0.5, 0, 0.4748], ["Pt", "1b", 0, 0.5, 0.3333], ["Pt", "1b", 0, 0.5, 0.6703], ["Pt", "1d", 0.5, 0.5, 0.1137], ["Si", "1d", 0.5, 0.5, 0.8181]]}}, "values": {"formation_energy_eV_per_atom": -0.915, "energy_above_hull_meV_per_atom": 105, "cohesive_energy_eV_per_atom": 5.13, "band_gap_eV": 0.0, "states_at_fermi_level_per_eV_per_atom": 0.39, "unenhanced_sommerfeld_coefficient_mJ_per_K2_per_mol_of_atoms": 0.93, "density_g_per_cm3": 9.33, "volume_Å3_per_atom": 23.4, "magnetic_order": "none", "formation_energy_with_spin_orbit_eV_per_atom": -0.879, "band_gap_with_spin_orbit_eV": 0.0, "states_at_fermi_level_with_spin_orbit_per_eV_per_atom": 0.42, "dimensions_of_bonding": 3, "is_polar": true, "nearest_neighbours_Å": {"Pt–Si": 2.28, "Pt–Pt": 2.6, "Sr–Pt": 3.14}, "neighbours": {"Sr1": "8 Pt (4 at 3.14, 2 at 3.40 and 2 at 3.41 Å) and 4 Si at 3.33 Å", "Sr2": "10 Pt (4 at 3.20, 4 at 3.37 and 2 at 3.57 Å) and 2 Si at 3.48 Å", "Pt1": "3 Pt (1 at 2.60 and 2 at 2.66 Å) and 6 Sr (4 at 3.20 and 2 at 3.41 Å)", "Pt2": "2 Si at 2.35 Å (120° apart), 1 Pt at 2.60 Å and 6 Sr (4 at 3.37 and 2 at 3.40 Å)", "Pt3": "1 Si at 2.28 Å, 2 Pt at 2.66 Å and 6 Sr (4 at 3.14 and 2 at 3.57 Å)", "Si": "3 Pt (1 at 2.28 and 2 at 2.35 Å) and 6 Sr (4 at 3.33 and 2 at 3.48 Å)"}, "lowest_mixture_of_other_formulas": [{"formula": "SrPt2", "space_group": "Fd-3m", "share_of_atoms": 0.5, "formation_energy_eV_per_atom": -0.946, "structure_is_from": "the Materials Project"}, {"formula": "SrPtSi", "space_group": "P2_13", "share_of_atoms": 0.5, "formation_energy_eV_per_atom": -1.095, "structure_is_from": "the Materials Project"}], "energy_above_that_mixture_meV_per_atom": 105}, "notes_on_the_results": {"notes": ["No lower state came from starting with parallel spins. The first, coarse run had moments, which died in the relaxation."]}, "run_times": {"relaxation_and_ground_state": ["The learned potential PET-MAD, first guess at the structure, which DFT may not use (6 atoms): 17 s on 4 vCPUs (AMD EPYC).", "Our DFT code, r²SCAN single point, 5 runs (6 atoms): from 8 s (64 k-points, spin-polarised) to 28 s (252 k-points, spin-polarised, light settings) on 4 vCPUs, summing to 73 s.", "Our DFT code, r²SCAN relaxation, 3 runs (6 atoms, 5 steps): from 19 s to 33 s (both of those: 280 k-points, spin-polarised) on 16 vCPUs (Intel Xeon), summing to 81 s.", "Our DFT code, r²SCAN single point with band energies (6 atoms, 320 k-points, bands at 282 k-points): 17 s on 16 vCPUs (Intel Xeon).", "Our DFT code, r²SCAN single point with density of states (6 atoms, 128 k-points, 1,024-point k-mesh for the density of states): 27 s on 4 vCPUs (AMD EPYC).", "Our DFT code, r²SCAN+SOC single point with density of states (6 atoms, 128 k-points, 1,024-point k-mesh for the density of states): 55 s on 16 vCPUs (Intel Xeon).", "Together these used 49 vCPU-minutes."]}}